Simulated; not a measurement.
{"formula": "CaNiRhGa2", "space_group": "I-4m2", "property": "electric field gradients and quadrupole couplings", "method": {"name": "r²SCAN", "program": "our DFT code", "known_error": "In our tests on 74 crystals, 83 quadrupole couplings of various elements lay typically 10% from the measured ones, and within 25% four times in five, though small ones can be far off."}, "notes": ["The gradients are for atoms at rest. Vzz is the tensor's principal value of largest size. A coupling is the size of eQVzz/h, for the isotope's tabulated quadrupole moment Q (Stone, IAEA, INDC(NDS)-0833, 2021).", "The gradient at Ni is less sure than the known error says. In our repeats of gradients over 0.3 × 10²¹ V/m² that passed our other checks, our DFT code's and VASP's sizes differed by over a quarter at 17 of 48 sites of Ni and 12 of 44 of Ir, against 4% of all others."], "caution": "Some of these results are doubtful; see the notes after them.", "structure": {"cell": {"a": 4.072, "c": 10.433}, "sites": [["Ca", "2a", 0, 0, 0], ["Ni", "2c", 0, 0.5, 0.25], ["Rh", "2d", 0, 0.5, 0.75], ["Ga", "4e", 0, 0, 0.3735]], "relaxed_in": "r²SCAN", "starting_structure": "a calculated one from the Alexandria database"}, "values": {"sites": {"Ca": {"Vzz_1e21_V_per_m2": -2.24, "asymmetry": 0.0, "isotope": "43Ca", "quadrupole_coupling_size_MHz": 2.21, "highest_NQR_line_MHz": 0.473}, "Ni": {"Vzz_1e21_V_per_m2": 0.22, "asymmetry": 0.0, "isotope": "61Ni", "quadrupole_coupling_size_MHz": 0.87, "highest_NQR_line_MHz": 0.435}, "Rh": {"Vzz_1e21_V_per_m2": 0.55, "asymmetry": 0.0}, "Ga": {"Vzz_1e21_V_per_m2": -2.78, "asymmetry": 0.09, "Vzz_axis": "at right angles to c", "isotope": "69Ga", "quadrupole_coupling_size_MHz": 11.5, "highest_NQR_line_MHz": 5.76}}}, "ground_state": {"method": "r²SCAN", "program": "our DFT code", "energy_above_hull_meV_per_atom": 30, "magnetic_order": "none"}, "notes_on_the_results": {"notes": ["Among the atoms of Ga, Vzz lies along 2 different directions.", "By Löwdin's projections, Ga's p orbital along the axis of Vzz holds 0.80 electrons, and the two across it 0.82 each on average. These counts move charge from anions to cations, so they compare only between sites with like neighbours, and to about 0.03 electron. In our tests an imbalance of under 0.2 electron followed the gradient poorly.", "At Ca, Ni and Rh, a coarser mesh of k-points may change the gradient by up to a quarter, or by 0.04 × 10²¹ V/m² where it is small."]}, "run_times": {"this_property": ["Our DFT code, r²SCAN single point with electric field gradients, 2 runs (5 atoms): 32 s (2,048 k-points) and 57 s (4,608 k-points) on 4 vCPUs (AMD EPYC).", "Our DFT code, r²SCAN single point (5 atoms, 972 k-points): 20 s on 4 vCPUs (AMD EPYC).", "Together these used 7.3 vCPU-minutes."]}}